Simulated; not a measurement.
{"formula": "PbPo", "space_group": "Fm-3m", "property": "surface energy and band edges", "of": {"face": "(1 1 1)", "termination": "half a plane of Po, with Pb at 1.91 Å beneath it as cut"}, "method": {"name": "r²SCAN+rVV10 on a slab, with HSE06 for the band edges that are marked so", "program": "dft", "known_error": "In our tests on ten faces, ionisation energies were on average 0.4 eV off in HSE06 and 0.8 in r²SCAN, and up to 1.1 and 1.7 too low (MgO), and seven faces' affinities 0.3 and 0.4 eV off on average, and up to 0.9 and 1.2; the surface energy is untested."}, "notes": ["The cut leaves half of one plane on each side, and a face that ends in a whole plane can have very different values.", "The cut breaks 15.8 Pb–Po (3.31 Å) bonds per nm², for the two new faces together.", "The remaining notes are on the crystal's structure and ground state.", "Rough estimates, from structures that learned potentials relaxed, put some other structures of this formula higher, and DFT didn't calculate them.", "Nearly all the compounds of Po from which the hull is built are copies of like elements' compounds, so a missing competing phase is likelier than usual.", "Without spin–orbit coupling, the gap in r²SCAN+rVV10 of a compound of Pb, Bi or Po can be far wider than the real one, as it is in PbTe and Bi₂Te₃.", "With spin–orbit coupling a gap in r²SCAN+rVV10 is usually too narrow, so it needn't be nearer the real one than the gap without."], "caution": "Some of these results are doubtful; see the notes after them.", "values": {"surface_energy_J_per_m2": 0.55, "ionisation_energy_eV": 4.96, "electron_affinity_eV": 4.39, "ionisation_energy_hse06_eV": 5.03, "electron_affinity_hse06_eV": 4.38, "gap_at_face_eV": 0.57, "tensile_surface_stress_averaged_over_directions_N_per_m": 0.3, "outer_atoms_move_out_from_slab_middle_A": {"Po": 0.07}}, "structure": {"cell": {"a": 6.618}, "sites": [["Pb", "4a", 0, 0, 0], ["Po", "4b", 0.5, 0.5, 0.5]], "relaxed_in": "r²SCAN+rVV10", "starting_structure": "a measured one from the Crystallography Open Database", "slab": {"atoms": 24, "thickness_A": 22.9, "surface_cell": {"a": 4.68, "b": 8.1, "gamma": 90.0}}}, "ground_state": {"method": "r²SCAN+rVV10", "program": "dft", "energy_above_hull_meV_per_atom": 0, "magnetic_order": "none"}, "notes_on_the_results": {"notes": ["The values leave out spin–orbit coupling, which takes the crystal's gap from 0.57 to 0.00 eV, and can move both band edges. If it inverts the bands, the real face may have states that cross the gap.", "The slab is bare and stoichiometric. A learned potential (PET-MAD) chose its cut and starting positions, from which r²SCAN+rVV10 relaxed it, with its middle held. A reconstruction may have been missed.", "Another cut of this face gives 0.43 J/m²."]}, "run_times": {"this_property": ["The learned potential PET-MAD, first guess at the structure, which DFT may not use (2 atoms): 11 s on 4 vCPUs (AMD EPYC).", "The learned potential PET-MAD, screening and relaxations of candidate slabs, 3 runs (at most 128 atoms): from 36 s (1 face) to 95 s (8 faces) on 16 vCPUs (AMD EPYC), summing to 2.9 min.", "r²SCAN+rVV10 relaxation in a fixed cell, 3 runs (cell with vacuum): from 57 s (10 atoms, 25 k-points, 4 steps) to 4.1 min (16 atoms, 15 k-points, 5 steps) on 4 vCPUs (AMD EPYC), summing to 6.9 min.", "r²SCAN+rVV10 relaxation in a fixed cell, 6 runs (cell with vacuum): from 38 s (14 atoms, 25 k-points, 3 steps) to 7.9 min (40 atoms, 12 k-points, 5 steps) on 16 vCPUs, summing to 20 min.", "r²SCAN+rVV10 relaxation in a fixed cell (28 atoms, 12 k-points, cell with vacuum, 4 steps): 21 s on one H100 GPU.", "r²SCAN+rVV10 single point, 12 runs: from 5 s (2 atoms, 450 k-points) to 75 s (16 atoms, 24 k-points, cell with vacuum) on 4 vCPUs, summing to 7.2 min.", "r²SCAN+rVV10 single point, 7 runs (cell with vacuum): from 36 s (16 atoms, 24 k-points) to 2.1 min (40 atoms, 15 k-points) on 16 vCPUs, summing to 8.0 min.", "r²SCAN+rVV10 single point with band energies, 2 runs: 2 s (2 atoms, 6×6×6 k-mesh, bands at 1 k-point) and 1.9 min (14 atoms, 36 k-points, bands at 17 k-points, cell with vacuum) on 4 vCPUs.", "r²SCAN+rVV10 single point with band energies, 4 runs (cell with vacuum): from 90 s (20 atoms, 30 k-points, bands at 22 k-points) to 3.5 min (40 atoms, 15 k-points, bands at 14 k-points) on 16 vCPUs (AMD EPYC), summing to 9.2 min.", "HSE06 single point with band energies (2 atoms, 6×6×6 k-mesh, bands at 2 k-points): 9 s on 16 vCPUs (AMD EPYC).", "HSE06 single point, 5 runs (cell with vacuum): from 1.9 min (10 atoms, 16 k-points) to 27 min (28 atoms, 6 k-points) on 16 vCPUs (AMD EPYC), summing to 46 min.", "Together these used 24 vCPU-hours and 21 s of an H100.", "These runs were for 5 cuts of its faces together."]}}